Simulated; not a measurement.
{"formula": "ZnO", "space_group": "P6_3mc", "property": "Seebeck coefficient against doping and temperature", "of": {"carriers": "electrons"}, "method": {"name": "Boltzmann equation at a constant relaxation time, on HSE06's bands with spin–orbit coupling", "program": "The DFT code and BoltzTraP2 26.3.1", "known_error": "In our only tests with gaps over 1 eV in r²SCAN, on three oxides and TiCoSb, whose gaps reach 2.2 eV, it fell short of all 14 measured coefficients, typically by a third. Our tests had bands that were fitted to HSE06's levels at fewer k-points. Our checks add no k-points between the lines that a note describes, so a value can occasionally be off by several times what they show, above all where many bands cross near an edge, as in a supercell."}, "notes": ["Each mass is that of one parabolic band with as many electrons and the same conductivity or Seebeck coefficient.", "The values without an axis are for grains of all orientations side by side.", "While one sign of carrier conducts, the coefficient depends on how the relaxation time changes with energy, and not on its length. The second set of values has scattering in proportion to the density of states, which in doped crystals missed measurements by more, nearly always falling short, and sometimes had the wrong sign.", "The highest power factor is sought among the dopings of 10¹⁷ to 10²¹ per cm³ that give the coefficient the carriers' own sign, and leave the Fermi level within 0.5 eV of the gap.", "Doping only moves the Fermi level in the static crystal's bands, which is crude at 10²¹ per cm³. Phonon drag and polarons are left out, and whether the crystal can be so doped or so heated isn't calculated.", "The remaining notes are on the crystal's structure and ground state.", "A crystal with this formula and space group has been made, but this one began from another, predicted structure, and needn't have the same arrangement of atoms.", "The gap of an oxide of Zn, Cd, In or tetravalent Sn in r²SCAN is often half the real one."], "values": {"net_doping_per_cm3": [1e+18, 1e+19, 1e+20, 1e+21], "seebeck_coefficient_microvolt_per_K": {"300 K": [-314, -136, -36, null], "600 K": [-405, -214, -71, null], "900 K": [-459, -265, -103, null]}, "seebeck_coefficient_with_scattering_by_density_of_states_microvolt_per_K": {"300 K": [-269, -99, -17, null], "600 K": [-355, -168, -40, null], "900 K": [-406, -214, -62, null]}, "seebeck_coefficient_by_axis_microvolt_per_K": {"a": {"300 K": [-314, -136, -36, null], "600 K": [-404, -214, -72, null], "900 K": [-459, -265, -103, null]}, "c": {"300 K": [-314, -136, null, null], "600 K": [-405, -215, null, null], "900 K": [null, null, null, null]}}, "conductivity_over_relaxation_time_1e18_per_ohm_m_s": {"300 K": [0.11, 1.1, 9.6, null], "600 K": [0.11, 1.1, 9.5, null], "900 K": [0.1, 1.0, 9.3, null]}, "conductivity_over_relaxation_time_by_axis_1e18_per_ohm_m_s": {"a": {"300 K": [0.11, 1.1, 9.5, null], "600 K": [0.11, 1.0, 9.4, null], "900 K": [0.1, 1.0, 9.2, null]}, "c": {"300 K": [0.11, 1.1, null, null], "600 K": [0.11, 1.1, null, null], "900 K": [null, null, null, null]}}, "fermi_level_above_the_conduction_band_bottom_eV": {"300 K": [-0.03, 0.06, 0.29, null], "600 K": [-0.11, 0.02, 0.28, null], "900 K": [-0.22, -0.03, 0.27, null]}, "conductivity_mass_in_electron_masses": {"300 K": [0.25, 0.26, 0.29, null], "600 K": [0.26, 0.27, 0.3, null], "900 K": [0.28, 0.28, 0.3, null]}, "seebeck_mass_in_electron_masses": {"300 K": [0.25, 0.25, 0.26, null], "600 K": [0.25, 0.25, 0.26, null], "900 K": [0.26, 0.26, 0.27, null]}, "highest_power_factor_over_relaxation_time_1e10_W_per_m_K2_s": {"300 K": 2.0, "600 K": 5.6, "900 K": 10}, "doping_at_that_power_factor_per_cm3": {"300 K": 1e+19, "600 K": 3e+19, "900 K": 6e+19}, "seebeck_coefficient_at_that_power_factor_microvolt_per_K": {"300 K": -132, "600 K": -132, "900 K": -137}, "gap_of_these_bands_eV": 2.42}, "structure": {"cell": {"a": 3.223, "c": 20.989}, "sites": [["Zn", "2a", 0, 0, 0], ["Zn", "2b", "1/3", "2/3", 0.1251], ["Zn", "2b", "1/3", "2/3", 0.3749], ["Zn", "2b", "1/3", "2/3", 0.7501], ["O", "2a", 0, 0, 0.094], ["O", "2b", "1/3", "2/3", 0.2191], ["O", "2b", "1/3", "2/3", 0.469], ["O", "2b", "1/3", "2/3", 0.8439]], "relaxed_in": "r²SCAN", "starting_structure": "a calculated one from the Open Quantum Materials Database"}, "ground_state": {"method": "r²SCAN", "program": "dft", "energy_above_hull_meV_per_atom": 7, "magnetic_order": "none"}, "notes_on_the_results": {"notes": ["HSE06's levels were calculated at every k-point. A rough fit to them, from r²SCAN's bands, served only to choose the first of those k-points.", "The bands have a gap of 2.42 eV, against a gap of 1.13 eV in r²SCAN with spin–orbit coupling.", "The sums count the calculated bands' states within 1.2 eV of the band edges, with BoltzTraP2's limit on the Fermi function's argument (fd._FD_XMAX) set to 60. For the second set, our script finds the mean squared velocity at each energy in bins of 0.005 meV, on up to eight randomly shifted k-meshes.", "BoltzTraP2 interpolated the bands from 187 k-points that symmetry leaves distinct, and misses further points near the edges by about 2 meV. The crystal's lattice planes lie up to 21.0 Å apart, so each k-point near a band edge was put on a line of 16 across the zone, at right angles to those planes. As a check, the sums were repeated with lines of half as many, and with a Fourier series that is smoother from one line to the next, each time with other random shifts. That changes the given tables of Seebeck coefficients and conductivities by 5% or less, with a coefficient's size taken as at least 86 μV/K and at most 500. Any that it changes by over 5%, or doesn't give, is null, as is an axis's coefficient wherever its conductivity is. So is any mass or power factor that rests on one, or itself changes by over 10%, or whose best doping isn't settled.", "A Seebeck coefficient is also null where the Fermi level would lie over 0.5 eV beyond the gap, which wasn't calculated.", "The remaining notes are on the crystal's structure and ground state.", "The crystal lies 7 meV per atom above another structure of this formula, a measured one (COD 2300450) in space group P6_3mc too but with its atoms arranged differently."]}, "run_times": {"this_property": ["r²SCAN+SOC single point with band energies, 5 runs (16 atoms, 98 k-points): from 10 s (bands at 5 k-points) to 24 s (bands at 38 k-points) on 16 vCPUs (AMD EPYC), summing to 76 s.", "Gaussian-process model of a hybrid's correction to the bands, 3 runs: 1 to 2 s each on 4 vCPUs (AMD EPYC), summing to 4 s.", "HSE06+SOC single point with band energies, 2 runs (16 atoms, 25 k-points, light settings): 4.9 min (bands at 12 k-points) and 5.4 min (bands at 18 k-points) on 16 vCPUs (AMD EPYC).", "HSE06+SOC single point with band energies, 3 runs (16 atoms, 25 k-points, light settings): from 13 min (bands at 62 k-points) to 39 min (bands at 83 k-points) on 16 vCPUs (Intel Xeon), summing to 82 min.", "BoltzTraP2, band interpolation and Boltzmann transport, 3 runs (16 atoms, 44 bands): from 39 s (111 irreducible k-points) to 87 s (187 irreducible k-points) on 4 vCPUs (Intel Xeon), summing to 3.3 min.", "Together these used 25 vCPU-hours."]}}